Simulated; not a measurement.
{"formula": "BaCaSn", "space_group": "P6_3mc", "property": "relaxed structure and formation energy", "method": {"name": "r²SCAN", "program": "dft", "known_error": "On alloys and other crystals with few anions or none in our tests, it missed measured formation enthalpies by 0.05 eV per atom and volumes by 1.5% on average. Its competing phases and elements may have used any of our builds. Put on one zero, their energies agreed within 0.13 meV per atom in nine of ten, but about one magnetic run in fifty ended in another state."}, "notes": ["A learned potential took the relaxation's first steps, and DFT finished it. No distortion of lower symmetry was looked for, except any that an order of spins or orbitals brings, so the crystal may be unstable against one.", "The values with spin–orbit coupling rest on a further run, with no atom moved. All the others leave it out.", "The hull is built from a list of measured and predicted phases of these elements, in the same method. Most of those were relaxed by a learned potential and then loosely by DFT, which in a few left the potential's cell as it was.", "The formation energy is relative to bcc Ba, fcc Ca and grey Sn."], "caution": "Some of these results are doubtful; see the notes after them.", "structure": {"cell": {"a": 5.523, "c": 8.543}, "sites": [["Ba", "2a", 0, 0, 0], ["Ca", "2b", "1/3", "2/3", 0.2271], ["Sn", "2b", "1/3", "2/3", 0.7838]], "relaxed_in": "r²SCAN", "before_relaxation": {"source": "a calculated one from the Open Quantum Materials Database", "space_group": "P6_3mc", "cell": {"a": 5.558, "c": 8.403}, "sites": [["Ba", "2a", 0, 0, 0], ["Ca", "2b", "1/3", "2/3", 0.2277], ["Sn", "2b", "1/3", "2/3", 0.775]]}}, "values": {"formation_energy_eV_per_atom": -0.733, "energy_above_hull_meV_per_atom": 93, "cohesive_energy_eV_per_atom": 3.19, "band_gap_eV": 0.17, "gap_is_direct": false, "least_direct_gap_eV": 0.59, "density_g_per_cm3": 4.36, "volume_Å3_per_atom": 37.61, "magnetic_order": "none", "formation_energy_with_spin_orbit_eV_per_atom": -0.735, "band_gap_with_spin_orbit_eV": 0.11, "least_direct_gap_with_spin_orbit_eV": 0.57, "dimensions_of_bonding": 3, "is_polar": true, "nearest_neighbours_Å": {"Ca–Sn": 3.23, "Ba–Sn": 3.69}, "neighbours": {"Ba": "6 Sn (3 at 3.69 and 3 at 4.01 Å), 6 Ca (3 at 3.73 and 3 at 3.95 Å) and 2 Ba at 4.27 Å", "Ca": "4 Sn (3 at 3.23 and 1 at 3.79 Å) and 6 Ba (3 at 3.73 and 3 at 3.95 Å)", "Sn": "4 Ca (3 at 3.23 and 1 at 3.79 Å) and 6 Ba (3 at 3.69 and 3 at 4.01 Å)"}, "lowest_mixture_of_other_formulas": [{"formula": "Ba2Sn", "space_group": "Pnma", "share_of_atoms": 0.5, "formation_energy_eV_per_atom": -0.769, "structure_is_from": "the Materials Project"}, {"formula": "Ca2Sn", "space_group": "Pnma", "share_of_atoms": 0.5, "formation_energy_eV_per_atom": -0.766, "structure_is_from": "the Materials Project"}], "energy_above_that_mixture_meV_per_atom": 34}, "notes_on_the_results": {"notes": ["With a gap as narrow as this crystal's, r²SCAN can put the wrong valley lowest, as it does in Ge.", "The crystal lies 93 meV per atom above another structure of this formula, one from the Materials Project in space group Pnma. That structure has a formation energy of −0.826 eV per atom and 38.2 Å³ per atom, and is listed with 12 atoms in its primitive cell. On its own mesh of k-points, that structure's gap is 0.5 eV in r²SCAN (a full calculation, which looks between those k-points, may find it up to 1 eV narrower, or closed). The Materials Project or the COD lists a sample in that space group.", "No moments survive from a start with parallel spins.", "The band gap is indirect, from a point near k = (0.1, 0, 0) to M. The least direct gap lies at M. Here k is in the reciprocal axes of the conventional cell.", "In r²SCAN, a gap as narrow as this crystal's is often half the real one, or less."]}, "run_times": {"relaxation_and_ground_state": ["The learned potential PET-MAD, first guess at the structure, which DFT may not use (6 atoms): 13 s on 4 vCPUs (AMD EPYC).", "r²SCAN single point, 2 runs (6 atoms): 10 s (48 k-points, spin-polarised) and 12 s (75 k-points) on 4 vCPUs (Intel Xeon).", "r²SCAN relaxation, 2 runs (6 atoms): 9 s (108 k-points, 6 steps) and 29 s (245 k-points, 4 steps) on 4 vCPUs.", "r²SCAN single point with band energies, 2 runs (6 atoms, 144 k-points): 10 s (bands at 25 k-points) and 24 s (bands at 76 k-points) on 4 vCPUs (Intel Xeon).", "r²SCAN+SOC single point with band energies (6 atoms, 75 k-points, bands at 11 k-points): 22 s on 4 vCPUs (Intel Xeon).", "Together these used 8.6 vCPU-minutes."]}}